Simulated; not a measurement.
{"material": "amorphous Si₇₀Zn₃₀ oxide", "nominal_atomic_percent": {"O": 62.96, "Si": 25.93, "Zn": 11.11}, "how_its_cells_were_made": "The learned potential PET-MAD-S 1.6 cooled 6 melts of about 100 atoms (starting temperature 3900 to 4500 K) at 85 to 99 K/ps, with its pressure corrected to DFT's, to 45% of their starting temperature, and then to 300 K in a few ps. VASP, in r²SCAN+rVV10 without spin, then relaxed each glass's atoms and volume at 0 K. Springs kept the hot anions from pairing. So fast a quench leaves more disorder than a real glass has, and the composition may really crystallise or unmix.", "cell": "Number 3 of 6. One cell's values scatter about the glass's.", "atoms_in_the_cell": {"O": 63, "Si": 26, "Zn": 11}, "structure": {"method": "A learned potential's quench, last relaxed in r²SCAN+rVV10 by our DFT code.", "cubic_cell_side_angstrom": 11.281, "positions_angstrom": {"O": [[2.11, 7.66, 3.62], [4.66, 8.41, 2.13], [3.67, 10.28, 3.87], [9.37, 11.23, 6.47], [8.94, 8.04, 1.55], [0.76, 2.03, 4.07], [8.73, 11.12, 3.86], [2.88, 3.67, 10.56], [6.6, 7.79, 0.49], [1.39, 2.11, 9.08], [1.78, 6.49, 10.0], [4.48, 8.15, 7.51], [2.06, 5.65, 1.75], [2.4, 0.65, 5.5], [8.55, 9.03, 5.41], [7.04, 6.43, 2.76], [3.79, 2.57, 8.26], [9.2, 9.1, 7.94], [5.27, 7.95, 5.01], [5.39, 3.15, 6.1], [4.59, 10.83, 6.37], [0.65, 3.34, 1.8], [2.07, 4.6, 8.23], [5.29, 5.77, 6.66], [5.99, 1.24, 7.81], [3.79, 5.59, 3.89], [8.59, 0.28, 0.69], [11.06, 0.06, 8.38], [6.07, 3.7, 8.66], [10.99, 9.96, 4.75], [2.5, 9.37, 6.09], [10.07, 4.09, 10.65], [6.92, 10.16, 7.29], [10.71, 5.59, 1.47], [0.46, 2.01, 6.62], [2.63, 9.42, 8.79], [2.27, 1.35, 1.88], [2.01, 7.2, 7.44], [8.47, 5.67, 8.4], [4.73, 10.91, 1.5], [6.73, 0.61, 5.31], [10.13, 2.56, 8.65], [6.29, 10.11, 3.41], [8.28, 5.77, 0.47], [5.01, 1.94, 0.17], [9.11, 3.55, 1.76], [11.12, 6.02, 8.23], [6.75, 1.32, 2.76], [10.9, 0.87, 2.12], [4.42, 8.72, 10.7], [7.02, 7.6, 7.07], [10.56, 10.0, 0.61], [4.51, 6.27, 0.57], [8.08, 2.41, 10.58], [10.35, 7.8, 10.53], [2.51, 3.37, 5.58], [8.61, 0.14, 9.16], [6.36, 11.18, 10.61], [0.97, 5.24, 3.78], [1.96, 9.41, 0.06], [8.32, 9.38, 10.63], [3.72, 11.21, 10.41], [10.58, 1.39, 10.91]], "Si": [[5.46, 7.37, 6.46], [7.92, 10.94, 10.57], [4.98, 0.31, 0.08], [1.43, 6.07, 8.47], [0.88, 1.86, 2.49], [2.35, 6.12, 3.4], [5.0, 7.77, 0.6], [9.48, 4.75, 0.8], [7.12, 0.18, 3.8], [9.49, 10.34, 5.05], [7.66, 6.97, 1.42], [2.56, 3.26, 9.01], [1.62, 2.09, 5.44], [5.28, 2.71, 7.6], [3.33, 10.65, 5.41], [0.19, 1.62, 8.13], [9.52, 8.78, 0.25], [9.57, 10.77, 8.0], [3.15, 9.68, 10.33], [9.64, 2.54, 10.27], [2.93, 8.54, 7.47], [0.66, 4.87, 2.23], [6.07, 0.1, 6.67], [4.82, 9.92, 2.77], [10.24, 0.29, 0.8], [7.87, 8.94, 6.87]], "Zn": [[9.55, 7.17, 8.87], [1.04, 8.81, 4.46], [3.09, 2.31, 0.58], [6.26, 2.78, 10.27], [4.11, 4.39, 5.46], [5.37, 6.8, 3.52], [2.96, 5.52, 11.22], [6.77, 5.28, 7.77], [0.93, 8.0, 10.83], [9.95, 4.53, 8.41], [7.92, 2.22, 1.78]]}}, "density": {"method": "The volume that VASP's r²SCAN+rVV10 gave after the learned potential's quench.", "known_error": "It was 4% from the measured density (root mean square) in 45 oxide glasses and dense films.", "g_per_cm3": 2.84}, "thermal_conductivity": {"method": "Calculated by the harmonic theory of Allen and Feldman, in r²SCAN+rVV10 without spin, by our plane-wave PAW DFT code. That relaxed the cell's atoms again at its volume, to 0.003 eV/Å, and found its force constants by perturbation theory, at 500 eV and Γ. They were interpolated to 4×4×4 wavevectors, with the long-ranged forces of the Born charges. A mode's diffusivity sums its couplings to the others by the heat flux, and we gave that sum's delta function a Gaussian's standard deviation of 1.4 meV, which is four spacings of the lower half of the modes. The modes have Bose–Einstein statistics, and the structure is frozen at every temperature. Anharmonicity, the long free paths of sound waves, any electrons' heat and a film's interfaces are left out.", "known_error": "It usually reads low, and it failed its check on films. For about 55 bulk oxide glasses at room temperature, it gave a median 0.8 of the measured value, and 0.65 to 1.1 for eight in ten. About a quarter of those were measured as diffusivities, which we multiplied by our own heat capacities. For 19 oxide and nitride films the median was 0.8 too, but that range was 0.5 to 1.6, and it predicted the changes between one laboratory's films no better than assuming none. In–Zn and In–Ga–Zn oxides read 0.45 to 0.75, and no oxide of Hf or Zr could be checked. Other temperatures are nearly unchecked, and the cold values can be much lower still, as Si₃N₄'s was at 100 K.", "at_300_k_w_per_m_k": 0.664, "along_x_y_and_z_at_300_k_w_per_m_k": [0.709, 0.668, 0.616], "by_temperature_w_per_m_k": {"100 K": 0.363, "150 K": 0.477, "200 K": 0.558, "250 K": 0.618, "300 K": 0.664, "400 K": 0.731, "500 K": 0.773, "600 K": 0.801}}, "dielectric_response": {"method": "Perturbation theory in r²SCAN+rVV10 by our DFT code, on a shifted 2×2×2 mesh, with the ions' part from the harmonic modes at Γ. One soft mode can dominate that part in a cell.", "known_error": "These weren't themselves checked against measurements. In 356 oxide cells both constants were a median 2% above those of a method in VASP, whose static constant erred by about 25% against measured oxides. That one was 1.6 to 1.8 times too high for five of nine films with much La or Zr, and only 0.4 to 0.6 of the four highest measured constants, those of Nb₂O₅, SrTa₂O₆, LaLuO₃ and a bismuth borate.", "electronic_dielectric_constant": 2.42, "static_dielectric_constant": 6.29, "mean_born_charges_e": {"O": -1.65, "Si": 3.17, "Zn": 1.93}}, "run_times": ["r²SCAN+rVV10 relaxation, perturbation theory with a field and Allen–Feldman sums in our DFT code (100 atoms): 561 s on 16 vCPUs (AMD EPYC)."]}